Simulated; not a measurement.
{"formula": "Ag5BiO4", "space_group": "P2_1/c", "property": "orbital make-up of the electronic states", "method": {"name": "r²SCAN, with Löwdin's projections of the states", "program": "our DFT code", "known_error": "In our tests on 61 crystals, our DFT code and VASP agreed within 0.05 eV on a centre and 1 point on a share nine times in ten, but another choice of orbitals often changes a share by 10 to 60% of itself, and typically moves a centre by 0.1 eV, or by 0.3 for an early metal's d and 0.7 for a metal's p."}, "notes": ["Our DFT code projects the states on free atoms' orbitals, made orthogonal by Löwdin's method, and our own script averages over energy, so counts and shares are approximate.", "A shell's centre is the mean energy of the middle 80% of its filled states, over all its element's atoms, and its marks are the means around their 10% and 90% points. Its count includes its share of the bonds, so a formally empty shell has one too.", "What a shell has below the lowest energy that is counted, as in the 2s bands of N, O and F, is left out, so its count can be short.", "Energies are from the valence-band top, and states are counted down to −12 eV, or −17 for Bi 6s. A shell may have gaps between its marks, so its centre is a mean and needn't be a level. Weight in a distant band can pull a mark far out, and the centre too.", "The shares of the highest filled and the lowest empty state are means over any states that are degenerate with them. Those within 0.3 eV can differ, since a flatter band nearby can outweigh that state.", "These states are calculated without spin–orbit coupling, which would split Bi 6p.", "The remaining notes are on the crystal's structure and ground state.", "r²SCAN puts Cu's and Ag's filled d levels too high, so such a compound's gap is typically 0.8 to 1.5 eV too narrow, and can close."], "caution": "Some of these results are doubtful; see the notes after them.", "values": {"filled_shells": {"Ag 4d": {"electrons_per_atom": 9.7, "centre_eV": -3.29, "lower_mark_eV": -5.0, "upper_mark_eV": -1.6}, "Bi 6s": {"electrons_per_atom": 1.7, "centre_eV": -8.79, "lower_mark_eV": -10.3, "upper_mark_eV": -1.5}, "Bi 6p": {"electrons_per_atom": 1.4, "centre_eV": -4.27, "lower_mark_eV": -6.0, "upper_mark_eV": -1.1}, "O 2p": {"electrons_per_atom": 5.0, "centre_eV": -3.49, "lower_mark_eV": -5.9, "upper_mark_eV": -0.8}}, "shares_within_0.3_eV_of_the_valence_band_top_percent": {"O 2p": 51, "Ag 4d": 32, "Bi 6s": 6, "Bi 6p": 2, "the rest": 9}, "shares_within_0.3_eV_of_the_conduction_band_bottom_percent": {"O 2p": 24, "Ag 4d": 15, "Bi 6p": 13, "Bi 6s": 2, "the rest": 46}, "shares_of_the_highest_filled_state_percent": {"O 2p": 52, "Ag 4d": 29, "Bi 6s": 7, "Bi 6p": 3, "the rest": 9}, "shares_of_the_lowest_empty_state_percent": {"O 2p": 22, "Ag 4d": 17, "Bi 6p": 6, "Bi 6s": 5, "the rest": 49}}, "structure": {"cell": {"a": 5.902, "b": 8.885, "c": 13.746, "beta": 113.9}, "sites": [["Ag", "2a", 0, 0, 0], ["Ag", "2d", 0.5, 0, 0.5], ["Ag", "4e", 0.1121, 0.1409, 0.6472], ["Ag", "4e", 0.1156, 0.2305, 0.3751], ["Ag", "4e", 0.209, 0.5085, 0.7451], ["Ag", "4e", 0.3743, 0.7278, 0.1224], ["Bi", "4e", 0.4161, 0.6202, 0.3769], ["O", "4e", 0.0535, 0.6339, 0.3795], ["O", "4e", 0.1952, 0.593, 0.1943], ["O", "4e", 0.4314, 0.1377, 0.9422], ["O", "4e", 0.4667, 0.6379, 0.8704]], "relaxed_in": "r²SCAN", "starting_structure": "a measured one from the Crystallography Open Database"}, "ground_state": {"method": "r²SCAN", "program": "our DFT code", "energy_above_hull_meV_per_atom": 0, "magnetic_order": "none"}, "notes_on_the_results": {"notes": ["The rest of the states lies in shells that aren't named, such as most elements' outer s, or in no orbital, as between the atoms. At the conduction-band bottom it is so large that the named shells are a poor description. Most metals' empty p shells aren't projected on, so their neighbours' counts and shares take in part of that weight."]}, "run_times": {"this_property": ["Our DFT code, r²SCAN single point with density of states (40 atoms, 45 k-points, 350-point k-mesh for the density of states): 3.0 min on 16 vCPUs (AMD EPYC)."]}}